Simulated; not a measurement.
{"formula": "Y3Ga2Si2", "space_group": "C2/m", "property": "electric field gradients and quadrupole couplings", "method": {"name": "r²SCAN", "program": "dft", "known_error": "In our tests on 74 crystals, 83 quadrupole couplings of various elements lay typically 10% from the measured ones, and within 25% four times in five, though small ones can be far off."}, "notes": ["The gradients are for atoms at rest. Vzz is the tensor's principal value of largest size. A coupling is the size of eQVzz/h, for the isotope's tabulated quadrupole moment Q (Stone, IAEA, INDC(NDS)-0833, 2021). A site's number counts its element's sites in the structure's order."], "caution": "Some of these results are doubtful; see the notes after them.", "structure": {"cell": {"a": 10.608, "b": 4.24, "c": 7.31, "beta": 113.11}, "sites": [["Y", "2a", 0, 0, 0], ["Y", "4i", 0.178, 0, 0.6278], ["Ga", "4i", 0.3097, 0, 0.0723], ["Si", "4i", 0.4685, 0, 0.6516]], "relaxed_in": "r²SCAN", "starting_structure": "a calculated one from the Alexandria database"}, "values": {"sites": {"Y1": {"Vzz_1e21_V_per_m2": 3.86, "asymmetry": 0.58}, "Y2": {"Vzz_1e21_V_per_m2": -2.16, "asymmetry": 0.81}, "Ga": {"Vzz_1e21_V_per_m2": -3.31, "asymmetry": 0.35, "Vzz_axis": "along c", "isotope": "69Ga", "quadrupole_coupling_size_MHz": 13.7, "highest_NQR_line_MHz": 6.98}, "Si": {"Vzz_1e21_V_per_m2": 3.38, "asymmetry": 0.69}}}, "ground_state": {"method": "r²SCAN", "program": "dft", "energy_above_hull_meV_per_atom": 65, "magnetic_order": "none"}, "notes_on_the_results": {"notes": ["By Löwdin's projections, Ga's p orbital along the axis of Vzz holds 0.93 electrons, and the two across it 0.79 each on average. These counts move charge from anions to cations, so they compare only between sites with like neighbours, and to about 0.03 electron. In our tests an imbalance of under 0.2 electron followed the gradient poorly.", "At Y1, Y2 and Si, a coarser mesh of k-points may change the gradient by up to a quarter, or by 0.04 × 10²¹ V/m² where it is small.", "Where the asymmetry is near 1, Vzz's sign and axis say little."]}, "run_times": {"this_property": ["r²SCAN single point with electric field gradients, 2 runs (7 atoms): 11 s (1,323 k-points) and 21 s (2,800 k-points) on 16 vCPUs (AMD EPYC).", "r²SCAN single point (7 atoms, 576 k-points): 27 s on 4 vCPUs (AMD EPYC).", "Together these used 10 vCPU-minutes."]}}